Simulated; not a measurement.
{"formula": "Ca2NiO4", "space_group": "I4/mmm", "property": "band gap", "method": {"name": "HSE06, without phonons or spin–orbit coupling", "program": "dft", "known_error": "In our tests HSE06 and r²SCAN disagreed on which magnets are half-metals, as on Co₂MnSi and Co₂FeSi, and we have no test of one spin's gap against measurement."}, "notes": ["HSE06 exaggerates a metal's splitting of the spins, and can make a half-metal of one that really has no such gap, or no moments.", "The calculation keeps the crystal's symmetry, so it could miss a gap that needs orbitals or charges to order, or atoms to pair.", "The remaining notes are on the crystal's structure and ground state.", "r²SCAN+U can choose the wrong magnetic order, or give one to a crystal that really has none."], "caution": "Some of these results are doubtful; see the notes after them.", "values": {"band_gap_eV": 0.0, "gap_of_one_spin_eV": 2.1, "sizes_of_the_largest_moments_within_atomic_spheres_μB": {"Ni": 0.6, "O": 0.16}}, "structure": {"cell": {"a": 3.719, "c": 11.593}, "sites": [["Ca", "4e", 0, 0, 0.3592], ["Ni", "2a", 0, 0, 0], ["O", "4c", 0, 0.5, 0], ["O", "4e", 0, 0, 0.1629]], "relaxed_in": "r²SCAN+U (U = 2.4 eV on Ni)", "starting_structure": "a calculated one from the Open Quantum Materials Database"}, "ground_state": {"method": "r²SCAN+U", "program": "dft", "energy_above_hull_meV_per_atom": 70, "band_gap_eV": 0.0, "magnetic_order": "ferrimagnetic"}, "notes_on_the_results": {"notes": ["It is a half-metal in HSE06: the spin of the negative moments has a gap of 2.10 eV, with the Fermi level about 0.3 eV above the gap's lower edge.", "HSE06's state is the lower of two that were found with the d or f orbitals filled differently, by 1 meV per atom.", "In r²SCAN+U it is a half-metal too.", "The remaining notes are on the crystal's structure and ground state.", "Another structure of this formula, one built by analogy with a form of Ca₂MnO₄, in space group I4_1/acd, lies 17 meV per atom below the crystal.", "The crystal comes out as a metal with its U, which suits insulators: a U favours moments, and an order of charges or orbitals that would open a gap can be missed."]}, "run_times": {"this_property": ["HSE06 single point with band energies, 2 runs (7 atoms, 243 k-points, bands at 10 k-points, spin-polarised): 3.1 to 4.8 min each on 16 vCPUs (AMD EPYC).", "PBEsol+U single point, 2 runs (7 atoms, 32 k-points, spin-polarised): 6 s each on 4 vCPUs (AMD EPYC).", "PBEsol+U search for the lowest filling of the orbitals (7 atoms, 32 k-points, spin-polarised, light settings): 6 s on 4 vCPUs (AMD EPYC).", "Together these used 2.1 vCPU-hours."]}}